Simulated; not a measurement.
{"formula": "MnHg", "space_group": "Pm-3m", "property": "magnetic moments under pressure", "method": {"name": "r²SCAN, from cells of slightly less and more volume with the shape and atoms relaxed, at 0 K", "program": "dft", "known_error": "In our tests of r²SCAN on three strongly magnetic metals, the net moment's fall with pressure was within 12% of the measured one in two of them, but three times too small in YFe₂, and in 29 crystals whose d ln m/d ln V was 1 or more, another meta-GGA found no magnetic order in half, and typically differed by a factor of two in the rest."}, "notes": ["r²SCAN can give V, Cr or Mn moments that are too large, or that the real metal lacks, and may then make it far too soft. In one test, on ten metals in which a third or more of the atoms were of those elements and had at least 1 μB, three bulk moduli were 24 to 43% below the measured ones, and the rest within 18%.", "The values leave out spin–orbit coupling.", "The remaining notes are on the crystal's structure and ground state.", "r²SCAN can give a metal moments that are too large, or that the real one lacks, and can choose the wrong order.", "r²SCAN's large moments on Mn made several metals' volumes over 5% too large in our tests."], "caution": "Some of these results are doubtful; see the notes after them.", "values": {"log_moment_slope_with_log_volume": 0.38, "hydrostatic_bulk_modulus_GPa": 79.0}, "structure": {"cell": {"a": 3.317}, "sites": [["Mn", "1a", 0, 0, 0], ["Hg", "1b", 0.5, 0.5, 0.5]], "relaxed_in": "r²SCAN", "starting_structure": "a measured one from the Crystallography Open Database"}, "ground_state": {"method": "r²SCAN", "program": "dft", "energy_above_hull_meV_per_atom": 41, "magnetic_order": "antiferromagnetic"}, "notes_on_the_results": {"notes": ["With 2% less and more volume (steps of 0.02 in ln V), and the shape and atoms relaxed, in the same magnetic order, the pressure changes by +1.66 and −1.50 GPa, which is a bulk modulus of 79.0 GPa.", "The integral of the spin density's size, which is 2.27 μB per atom, changes by −0.78% when squeezed and by +0.75% when stretched, so d ln m/d ln V is 0.38.", "Its elastic constants didn't settle whether the structure is mechanically stable, and these results are for it with its symmetry kept."]}, "run_times": {"this_property": ["r²SCAN relaxation in a fixed cell, 3 runs (4 atoms, 14×14×14 k-mesh, spin-polarised, 1 step): 4 to 11 s each on 16 vCPUs, summing to 22 s."]}}